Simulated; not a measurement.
{"formula": "SbP4O12", "space_group": "C2/c", "property": "refractive index and optical absorption", "method": {"name": "r²SCAN by independent particles, moved to HSE06's gap, without excitons, local fields, phonons or spin–orbit coupling", "program": "dft", "known_error": "We have no test on magnets, and in our tests on 54 other crystals with direct gaps over 1.2 eV, it missed the refractive index measured below the gap by 3% on average."}, "notes": ["The onsets share the error of HSE06's gap. We have no test on such magnets, and in our tests on 44 magnetic insulators of 3d metals HSE06 missed the measured gap by 0.7 eV on average.", "The remaining notes are on the crystal's structure and ground state.", "r²SCAN can choose the wrong magnetic order, or give one to a crystal that really has none."], "caution": "Some of these results are doubtful; see the notes after them.", "values": {"refractive_index_at_long_wavelengths": 1.85, "electronic_permittivity": 3.41, "refractive_index_at_589_nm": 1.82, "refractive_index_at_589_nm_by_polarisation": {"nearly perpendicular to the ac plane": 1.79, "at 6° from c": 1.82, "nearly perpendicular to the bc plane": 1.86}, "birefringence_at_long_wavelengths": 0.056, "birefringence_at_589_nm": 0.078, "abbe_number": null, "onset_of_direct_absorption_at_1_per_μm_eV": 1.26, "onset_above_band_gap_eV": 0.02, "onset_of_direct_absorption_at_10_per_μm_eV": 1.31, "direct_absorption_at_589_nm_per_μm": 0, "efficiency_of_an_ideal_solar_cell_0.5_μm_thick_by_direct_absorption_percent": 7.4}, "structure": {"cell": {"a": 15.633, "b": 7.065, "c": 9.123, "beta": 124.24}, "sites": [["Sb", "4e", 0, 0.1996, 0.25], ["P", "8f", 0.1369, 0.4709, 0.1243], ["P", "8f", 0.1423, 0.1314, 0.6866], ["O", "8f", 0.0586, 0.0478, 0.6968], ["O", "8f", 0.0641, 0.4897, 0.4326], ["O", "8f", 0.1217, 0.3015, 0.2069], ["O", "8f", 0.131, 0.1171, 0.5112], ["O", "8f", 0.1525, 0.3478, 0.742], ["O", "8f", 0.25, 0.451, 0.1609]], "relaxed_in": "r²SCAN", "starting_structure": "a calculated one from the Materials Project"}, "ground_state": {"method": "r²SCAN", "program": "dft", "energy_above_hull_meV_per_atom": 42, "magnetic_order": "antiferromagnetic"}, "notes_on_the_results": {"notes": ["Every transition is moved up by 0.73 eV, which makes the least direct gap 1.26 eV, as in HSE06. The band gap in HSE06 is 1.23 eV, and without phonons nothing is absorbed between the two.", "The transition across r²SCAN's least direct gap is forbidden or nearly so: its Kane energy 2|p|²/m is under 0.01 eV. No transition at that point up to 3.0 eV higher has a mean Kane energy of 1 eV. But absorption is strong just above that gap, so the transition across the least direct gap doesn't describe the edge.", "The polarisations' onsets lie close together: their spread, from where one reaches 1 per μm to where all do, is 0.02 eV.", "Up to 8 eV, the mean ε₂, smoothed by 0.1 eV, has 5 peaks, of which the lowest in energy and the most prominent are 1.5 at 1.3 eV, 1.4 at 3.2 eV, 1.8 at 6.2 eV and 2.2 at 6.8 eV.", "The mean index rises by 0.1219 from 656 to 486 nm, for an Abbe number of 6.8, which doesn't count, since the crystal absorbs at or near those wavelengths.", "Sunlight (AM1.5G) offers 38.4 mA/cm² above the band gap of 1.23 eV, of which a film 500 nm thick on a mirror, with no reflection at its front, absorbs 8.9. With only the radiative loss of a perfect absorber with that gap, a film's efficiency would be 7.4%. That is as uncertain as the absorption near the edge.", "The shift exceeds the gap that it corrects, so the strength of the absorption near the edge is uncertain. Where that absorption is strong, the index is uncertain too, even at long wavelengths. In a magnet one shift for all transitions is crude, and those within an ion's own shell, which colour many such crystals, are missing. If p, d or f levels of Sb form a band edge, spin–orbit coupling mixes them, which can brighten a weak or forbidden transition, though not one that parity forbids.", "The remaining notes are on the crystal's structure and ground state.", "Learned potentials relaxed some other structures of this formula and put them higher, and DFT didn't calculate them, so one may still be lower.", "Where a spin is spread over several atoms, as here, the gap in r²SCAN was typically about half of HSE06's in our tests.", "By the formula's charges, its Sb has a partly filled s shell, so in the real crystal those ions may split into two valences, and have no moments. In our tests the lowest forms of BaBiO₃, SrBiO₃ and BiO₂ had two Bi sites and no moments."]}, "run_times": {"this_property": ["HSE06 single point with band energies (68 atoms, 12 k-points, bands at 8 k-points, spin-polarised): 2.2 min on 32 vCPUs (AMD EPYC).", "r²SCAN single point with independent-particle optics (68 atoms, 64 k-points, 400 bands, k·p interpolation between the k-points, spin-polarised): 4.7 min on 16 vCPUs (AMD EPYC).", "r²SCAN single point with independent-particle optics (68 atoms, 64 k-points, 1 k-point for the optics, 84 empty bands, spin-polarised): 2.3 min on 16 vCPUs (AMD EPYC).", "Together these used 3.0 vCPU-hours."]}}